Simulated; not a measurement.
{"formula": "Ag6GeO4(SO4)", "space_group": "I4_1/amd", "property": "quasiparticle band gap", "method": {"name": "G₀W₀ from HSE06 with the DFT code's correction for the incomplete basis, without phonons or spin–orbit coupling", "program": "The DFT code, with the basis correction from", "known_error": "In our tests on 27 compounds of Ag, G₀W₀ from HSE06 with the basis correction and the self-energy's diagonal alone missed 14 measured band gaps by 0.3 eV on average (by 11% in the median) and by 0.8 at worst, and was too wide in 13 and too narrow in 1. It lay from 0.01 eV above to 1.25 eV above the 13 measured optical gaps, which excitons can lower, and differed from them by 20% in the median. Spin–orbit coupling was included in 1 of those tests."}, "notes": ["The remaining notes are on the crystal's structure and ground state.", "r²SCAN puts Cu's and Ag's filled d levels too high, so such a compound's gap is typically 0.8 to 1.5 eV too narrow, and can close."], "structure": {"origin_choice": 2, "cell": {"a": 6.981, "c": 18.301}, "sites": [["Ag", "8e", 0, 0.25, 0.1077], ["Ag", "16f", 0.2098, 0, 0], ["Ge", "4a", 0, 0.75, 0.125], ["S", "4b", 0, 0.25, 0.375], ["O", "16h", 0, 0.0412, 0.8209], ["O", "16h", 0, 0.0758, 0.4217]], "relaxed_in": "r²SCAN", "starting_structure": "a measured one from the Crystallography Open Database"}, "values": {"band_gap_eV": 1.63, "gap_type": "direct", "valence_top_at": "Γ", "conduction_bottom_at": "Γ", "least_direct_gap_eV": 1.63, "numerical_error_eV": 0.25, "quasiparticle_weight_at_valence_top": 0.77, "quasiparticle_weight_at_conduction_bottom": 0.81, "gap_between_the_same_states_in_HSE06_eV": 0.79, "gap_between_the_same_states_with_bare_exchange_eV": 7.4}, "ground_state": {"method": "r²SCAN", "program": "dft", "energy_above_hull_meV_per_atom": 0, "band_gap_eV": 0.0, "magnetic_order": "none"}, "notes_on_the_results": {"notes": ["On 16 k-points, with the screening and the empty bands cut off at 100 eV, G₀W₀'s gap is an unconverged 1.19 eV between the final edge states. Extrapolating the mesh, from 8 and 16 points, changes that by −0.01 eV. The DFT code's own correction for the incomplete basis, taken from two further runs on that finer mesh, one without it and one with it and with the program's own choice of bands and screening cutoff, changes it by +0.45 eV. The numerical error is about ±0.25 eV, mostly from the basis. The basis's share of that error isn't measured for this crystal, but is taken as 40% of the correction, and at least 0.25 eV.", "The compact d levels of Ag converge very slowly with the basis in GW, so where they form a band edge, the gap rests on the DFT code's correction for that basis, and may be off by a few tenths of an eV.", "As is usual, this G₀W₀ takes only the self-energy's diagonal, and linearises the quasiparticle equation. The weights Z are from the runs without the basis correction.", "The DFT code gives the quasiparticle levels and their correction for the basis, and our own scripts extrapolate them in k-points and interpolate them onto a denser mesh of k-points."]}, "run_times": {"this_property": ["G₀W₀@HSE06 quasiparticle energies with their ground state, 2 runs (32 atoms, 1,194 bands, 100 eV screening cutoff): 72 s (2×2×2 k-mesh) and 80 s (16 k-points) on 16 vCPUs (AMD EPYC).", "r²SCAN single point with band energies (32 atoms, 147 k-points, bands at 1 k-point): 14 s on 16 vCPUs (AMD EPYC).", "G₀W₀@HSE06 quasiparticle energies without the basis correction, with their ground state (32 atoms, 16 k-points, 1,194 bands, 100 eV screening cutoff): 4.7 min on 4 vCPUs (Intel Xeon).", "G₀W₀@HSE06 quasiparticle energies with the basis correction, with their ground state (32 atoms, 16 k-points, 789 bands, 100 eV screening cutoff): 4.6 min on 4 vCPUs (Intel Xeon).", "Together these used 81 vCPU-minutes."]}}